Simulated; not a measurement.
{"formula": "SiP2", "space_group": "Pa-3", "property": "relaxed structure and ground state", "method": {"name": "LAK", "program": "VASP 6.6.1", "in_general": "The crystal is relaxed with density functional theory in VASP, a plane-wave PAW code, using LAK, a meta-GGA functional, with spin. DFT starts from a learned potential's guess (PET-MAD or PET-OMat) where that lies near the starting structure, and from the starting structure too where the guess goes far. A few collinear magnetic orders are tried wherever a moment survives, and the relaxation keeps the starting symmetry unless such an order lowers it. All this is at 0 K, for perfectly ordered crystals, without zero-point energy, spin–orbit coupling, a Hubbard U or long-range dispersion forces. VASP gives the energies, forces and stresses, and our own optimiser moves the atoms and the cell, with the stress corrected for the finite cutoff."}, "structure": {"cell": {"a": 5.743}, "sites": [["Si", "4a", 0, 0, 0], ["P", "8c", 0.3921, 0.3921, 0.3921]], "relaxed_in": "LAK", "starting_structure": "a measured one from the Crystallography Open Database", "before_relaxation": {"space_group": "Pa-3", "cell": {"a": 5.691}, "sites": [["Si", "4a", 0, 0, 0], ["P", "8c", 0.3906, 0.3906, 0.3906]]}}, "values": {"volume_Å3_per_atom": 15.78, "density_g_per_cm3": 3.16, "formation_energy_eV_per_atom": -0.04, "band_gap_eV": 0.0, "magnetic_order": "none"}, "measured": ["Measured at an unlisted temperature: a = 5.691 Å (Zeitschrift für Kristallographie 167, 1, 1984; COD 8104412). The relaxed volume is 2.8% larger. In the measured cell, the relaxed fractional coordinates put every atom within 0.02 Å of its measured place."], "notes_on_the_results": {"notes": ["Relaxed SiP₂: space group Pa-3, 12 atoms in the primitive cell, 15.78 Å³ per atom, 3.16 g/cm³", "Neighbours: Si has 6 P at 2.42 Å [SiP₆ octahedron, angles 86 to 94°]. P has 1 P at 2.15 Å and 3 Si at 2.42 Å.", "Formation energy: −0.040 eV per atom, from Si (space group Fd-3m) and black P (space group Cmce; measured enthalpies start from red P or else from white P, which lies higher).", "Magnetism: no moments survive from a start with parallel spins.", "Band gap (LAK): none, as the valence and conduction bands overlap, by at least 0.33 eV. The density of states at the Fermi level, averaged over about 0.1 eV, is 0.09 per eV per atom."]}, "run_times": {"this_calculation": ["VASP, LAK single point, 2 runs (12 atoms): 41 s (108 k-points) and 52 s (32 k-points, spin-polarised, light settings) on 4 vCPUs (Intel Xeon).", "The learned potential PET-OMat, finite-difference Hessian to precondition DFT's relaxation (12 atoms): 11 s on 4 vCPUs (AMD EPYC).", "VASP, LAK relaxation (12 atoms, 108 k-points, 3 steps): 91 s on 4 vCPUs (Intel Xeon).", "VASP, LAK single point with band energies (12 atoms, 108 k-points, bands at 190 k-points): 6.0 min on 4 vCPUs (Intel Xeon).", "Together these used 37 vCPU-minutes."]}}